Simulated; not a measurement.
{"formula": "MnWO4", "space_group": "P2/c", "property": "lattice thermal conductivity", "of": {"temperature_K": 300}, "method": {"name": "the phonons' Boltzmann equation with three-phonon, four-phonon and isotope scattering but none by spins, and wave-like tunnelling between branches, on forces from r²SCAN+U", "program": "The DFT code, phono3py 4.13 and FourPhonon 1.3, with our own scripts for the force constants", "known_error": "In our test of r²SCAN near 300 K on 44 crystals that are bonded in three dimensions, it lay typically 13% above single crystals' measured values and 50% above polycrystals', and one in ten was off by a factor of 2. None of those was a metal or a magnet, or held hydrogen."}, "notes": ["The conductivity is a mean over directions, for the perfect lattice as it is at 0 K, whether or not that survives to this temperature.", "The force constants were fitted to the forces in 58 randomly displaced supercells, with Born charges found by perturbation theory with PBEsol+U, on the crystal as relaxed in that, with a U of 3.9 eV on Mn and 6.2 eV on W.", "The forces are those of the antiferromagnetic state that was calculated, at 0 K. Heat that the spins carry is left out, and so is their scattering of phonons. That scattering would lower the lattice's part, above all where the spins are disordered. In our test at 300 K, MnF₂, MnO and MnTe, and NiO and Fe₂O₃ with a U, came out at 0.7 to 1.4 times their measured conductivities, but Cr₂O₃ at 3.4 times.", "The strongest bonds set the cubic forces' share, which says little of a loosely held atom.", "The carriers' medians are weighted by the heat that each mode carries, and that of the free path needn't be the product of the other two. These medians follow whichever modes still carry the heat, so more scattering can raise them.", "The carriers' speed along a direction is only its part that way, and the figures that name no direction are of the mean.", "Branches are counted from the lowest at each wavevector.", "The phonons' mesh has 729 wavevectors, and a listed mode's share of the heat is that of all its equivalent wavevectors together. The modes nearest Γ also stand for the longer waves that the mesh misses, so their shares, and those of the lowest frequencies, depend on the mesh.", "Tunnelling between branches is in the conductivity, and is left out of the shares of the heat and of the medians.", "The grains' walls are taken to scatter every phonon. The values by axis within one grain have the bulk crystal's tunnelling.", "The heat capacity and the diffusivity too are the vibrations' alone.", "Wavevectors q are in the reciprocal axes of the conventional cell.", "The values leave out spin–orbit coupling.", "The remaining notes are on the crystal's structure and ground state.", "In our tests on oxides of divalent Mn or Ni, the gap in r²SCAN with a U was mostly too narrow, by up to 1.8 eV.", "r²SCAN+U can choose the wrong magnetic order, or give one to a crystal that really has none."], "values": {"conductivity_W_per_m_K": 5.4, "conductivity_by_axis_W_per_m_K": {"a": 5.1, "b": 3.6, "c": 7.7}, "isotopically_pure_conductivity_W_per_m_K": 5.5, "conductivity_in_100_nm_grains_W_per_m_K": 4.1, "conductivity_by_axis_within_one_100_nm_grain_W_per_m_K": {"a": 3.8, "b": 2.6, "c": 5.8}, "frequency_below_which_heat_is_carried_in_100_nm_grains_cm-1": {"50%": 84, "90%": 322}, "percent_of_heat_by_the_lowest_three_branches_in_100_nm_grains": 59, "lattice_thermal_diffusivity_mm2_per_s": 2.0, "isochoric_heat_capacity_MJ_per_m3_K": 2.68, "heat_carriers": {"median_free_path_nm": 21, "median_speed_km_per_s": 2.6, "median_lifetime_ps": 7.4, "percent_of_heat_capacity_that_carries_half_the_heat": 1.5}, "heat_carriers_along_the_best_direction": {"median_speed_km_per_s": 2.0, "median_lifetime_ps": 7.4, "percent_of_heat_capacity_that_carries_half_the_heat": 1.2}, "heat_carriers_along_the_worst_direction": {"median_speed_km_per_s": 1.9, "median_lifetime_ps": 9.0, "percent_of_heat_capacity_that_carries_half_the_heat": 0.48}, "frequency_below_which_heat_is_carried_cm-1": {"50%": 66, "90%": 280}, "percent_of_heat_by_frequency_cm-1": {"0 to 50": 35, "50 to 100": 34, "100 to 150": 8, "150 to 200": 6, "200 to 250": 4, "250 to 300": 4, "300 to 350": 3, "350 to 400": 1, "400 to 450": 0, "over 450": 5}, "percent_of_heat_by_branch": {"1": 24, "2": 21, "3": 23, "4": 6, "5": 2, "6": 2, "7 to 36": 22}, "modes_that_carry_the_most_heat": [{"branch": 3, "at": "q = (0, 0, 1/9)", "equivalent_wavevectors": 2, "frequency_cm-1": 45, "speed_km_per_s": 5.9, "lifetime_ps": 31, "percent_of_heat": 3.4}, {"branch": 3, "at": "q = (1/9, 0, 0)", "equivalent_wavevectors": 2, "frequency_cm-1": 40, "speed_km_per_s": 5.1, "lifetime_ps": 37, "percent_of_heat": 3.1}, {"branch": 1, "at": "q = (1/9, 1/9, 0)", "equivalent_wavevectors": 4, "frequency_cm-1": 25, "speed_km_per_s": 2.6, "lifetime_ps": 70, "percent_of_heat": 2.4}, {"branch": 3, "at": "q = (0, 1/9, 0)", "equivalent_wavevectors": 2, "frequency_cm-1": 32, "speed_km_per_s": 4.9, "lifetime_ps": 36, "percent_of_heat": 2.1}, {"branch": 3, "at": "q = (0, 1/9, 1/9)", "equivalent_wavevectors": 4, "frequency_cm-1": 54, "speed_km_per_s": 5.3, "lifetime_ps": 14, "percent_of_heat": 1.9}, {"branch": 2, "at": "q = (1/9, 1/9, 0)", "equivalent_wavevectors": 4, "frequency_cm-1": 31, "speed_km_per_s": 3.2, "lifetime_ps": 24, "percent_of_heat": 1.2}, {"branch": 2, "at": "q = (0, 0, 1/9)", "equivalent_wavevectors": 2, "frequency_cm-1": 23, "speed_km_per_s": 3.1, "lifetime_ps": 42, "percent_of_heat": 1.2}, {"branch": 2, "at": "q = (1/9, 0, 1/9)", "equivalent_wavevectors": 2, "frequency_cm-1": 31, "speed_km_per_s": 2.8, "lifetime_ps": 63, "percent_of_heat": 1.2}], "heat_capacity_weighted_anharmonic_linewidth_percent_of_frequency": 1.9, "cubic_forces_at_classical_thermal_displacements_percent_of_harmonic": 15, "four_phonon_percent_of_heat_carrying_phonons_scattering": 5, "tunnelling_percent_of_conductivity": 5}, "structure": {"cell": {"a": 4.824, "b": 5.772, "c": 5, "beta": 91.1}, "sites": [["Mn", "2e", 0, 0.1816, 0.25], ["W", "2f", 0.5, 0.6799, 0.25], ["O", "4g", 0.2483, 0.1263, 0.6048], ["O", "4g", 0.2898, 0.3969, 0.0578]], "relaxed_in": "r²SCAN+U (U = 1.7 eV on Mn and 3 eV on W)", "starting_structure": "a measured one from the Crystallography Open Database"}, "ground_state": {"method": "r²SCAN+U", "program": "dft", "energy_above_hull_meV_per_atom": 0, "magnetic_order": "antiferromagnetic"}, "notes_on_the_results": {"notes": ["The conductivity would be 5% higher without four-phonon scattering, and unchanged in the relaxation-time approximation.", "Our own correction for the longest sound waves, which phono3py's mesh samples poorly, gives 12% of the conductivity.", "Tunnelling isn't calculated again for the mean values without four-phonon scattering, with one isotope of each element and in grains, but is held at 0.29 W/(m K).", "By the fitted force constants, the lowest optical mode at Γ is 91 cm⁻¹, moving the atoms mostly along a, with 82% of its kinetic energy on W and 10% on Mn; and the lowest mode of the waves that double the cell, at q = (0, 1/2, 0), is 52 cm⁻¹, moving the atoms mostly along a, with 70% of its kinetic energy on W and 20% on Mn.", "A separate calculation of its harmonic spectrum, by frozen waves, found no imaginary mode at its own wavevectors."]}, "run_times": {"this_property": ["Drawing of randomly displaced supercells: 2 s on 4 vCPUs (AMD EPYC).", "r²SCAN+U single point, 6 runs (spin-polarised): from 3 s (72 atoms, 2×2×2 k-mesh) to 4 s (120 atoms, 6 k-points) on one H100 GPU, summing to 24 s.", "r²SCAN+U single point, 39 runs (spin-polarised): from 46 s (72 atoms, 2×2×2 k-mesh) to 11 min (96 atoms, 6 k-points) on 4 vCPUs, summing to 91 min.", "r²SCAN+U single point, 17 runs (spin-polarised): from 21 s (72 atoms, 2×2×2 k-mesh) to 2.9 min (120 atoms, 6 k-points) on 16 vCPUs, summing to 14 min.", "PBEsol+U single point, 2 runs (24 atoms, spin-polarised): 18 s (36 k-points) and 46 s (144 k-points) on 4 vCPUs (Intel Xeon 6975P-C).", "PBEsol+U relaxation (24 atoms, 36 k-points, spin-polarised, 7 steps): 66 s on 4 vCPUs (Intel Xeon Platinum 8375C).", "PBEsol+U single point with band energies, 2 runs (24 atoms, 144 k-points, spin-polarised): 17 s (bands at 20 k-points) and 19 s (bands at 94 k-points) on 16 vCPUs (AMD EPYC).", "PBEsol+U single point with band energies (24 atoms, 144 k-points, bands at 35 k-points, spin-polarised): 53 s on 4 vCPUs (Intel Xeon 6975P-C).", "PBEsol+U DFPT permittivity and Born charges with their ground state (24 atoms, 75 k-points, 144-point k-mesh for the field's response in a reduced basis, spin-polarised): 7.5 min on 16 vCPUs (Intel Xeon).", "phono3py and FourPhonon, phonon Boltzmann transport with three-phonon scattering and randomly sampled four-phonon processes, after a fit of force constants to given forces (12 atoms, 729 three-phonon q-points): 6.2 min on 16 vCPUs (Intel Xeon).", "Together these used 14 vCPU-hours and 24 s of an H100."]}}